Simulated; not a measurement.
{"formula": "Zn2SnO4", "space_group": "Imma", "property": "point defect", "of": {"defect": "Co on Sn's site"}, "method": {"name": "HSE06 supercell at one k-point, with the atoms held where r²SCAN left them after a search in PBEsol, and corrected for its size", "program": "VASP 6.6.1, with our DFT code for the band gap and the permittivities, and pydefect 0.10.1 for the correction", "known_error": "Twelve levels of V to Ni in five semiconductors, none an oxide or halide, lay 0.2 eV too near the valence band on average and up to 0.75."}, "notes": ["Charges from +1 to −3 were calculated, in a supercell of 84 atoms whose images lie 10.5 Å apart. There, at one mean-value k-point, away from Γ, VASP relaxed 22 defect structures with PBEsol, and then, with r²SCAN, the best at each charge that the defect held. A relaxation stops, often at its first step in the second functional, once it is predicted to gain under 4 meV more in the first or 8 meV in the second, and that gain is counted. One that runs out of steps may have up to 50 meV left. The size correction (after Kumagai and Oba) uses a static permittivity of 10.7 to 11.2 by axis.", "VASP then ran HSE06 on four of the defect's structures and on the perfect cell, with the atoms held. Those are the states that were stable in r²SCAN or might become so, and the hybrid hasn't tested any other charge. The valence-band top is the perfect cell's highest level, moved by r²SCAN's step from its k-point to the true top, and the gap of 2.8 eV is HSE06's by our DFT code. These values leave out spin–orbit coupling, which hardly changes the ground state's gap.", "The remaining notes are on the crystal's structure and ground state.", "The gap of an oxide of Zn, Cd, In or tetravalent Sn in r²SCAN is often half the real one."], "caution": "Some of these results are doubtful; see the notes after them.", "structure": {"cell": {"a": 5.996, "b": 6.236, "c": 8.672}, "sites": [["Zn", "4c", 0.25, 0.25, 0.25], ["Zn", "4e", 0, 0.25, 0.641], ["Sn", "4a", 0, 0, 0], ["O", "8h", 0, 0.0168, 0.2348], ["O", "8i", 0.2332, 0.25, 0.0008]], "relaxed_in": "r²SCAN", "starting_structure": "a calculated one from the Materials Project"}, "values": {"stable_charges": null, "transition_levels": null}, "ground_state": {"method": "r²SCAN", "program": "our DFT code", "energy_above_hull_meV_per_atom": 19, "magnetic_order": "none"}, "notes_on_the_results": {"notes": ["Its levels in HSE06 aren't settled, since not every run finished soundly.", "Counting from the valence-band top, the study from r²SCAN's energies, in the same gap, has (+1/0) at 0.71 eV; (0/−1) at 1.67 eV.", "These further numbers aren't settled. By HSE06's own states, at 0, −1 and −2, (0/−1) lies 1.08 eV above the valence-band top, and (−1/−2) lies 0.37 eV below the conduction-band bottom.", "The remaining notes are on the crystal's structure and ground state.", "Learned potentials relaxed some other structures of this formula and put them higher, and DFT didn't calculate them, so one may still be lower."]}, "run_times": {"this_property": ["Our DFT code, r²SCAN single point (14 atoms, 4×4×4 k-mesh): 7 s on 4 vCPUs (AMD EPYC).", "Our DFT code, HSE06 single point (14 atoms, 4×4×4 k-mesh): 36 s on 16 vCPUs (AMD EPYC).", "Our DFT code, r²SCAN single point with band energies (14 atoms, 5×5×5 k-mesh, bands at 4 k-points): 9 s on 4 vCPUs (AMD EPYC).", "Our DFT code, r²SCAN DFPT Γ-point phonons, permittivity and Born charges with their ground state (14 atoms, 5×5×5 k-mesh, further k-points of its own for the field's response): 59 s on 16 vCPUs (AMD EPYC).", "pydefect, finite-size charge corrections, 25 runs: 2 to 3 s each on 4 vCPUs, summing to 55 s.", "Its runs, timed or not, include those on the perfect crystal, and the semilocal search for the defect's structures."]}}